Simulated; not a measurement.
{"formula": "ScHf2Pt3", "space_group": "Pmmn", "property": "relaxed structure and formation energy", "method": {"name": "r²SCAN", "program": "our DFT code", "known_error": "On alloys and other crystals with few anions or none in our tests, it missed measured formation enthalpies by 0.05 eV per atom and volumes by 1.5% on average. Its competing phases and elements may have used any of our builds. Put on one zero, their energies agreed within 0.13 meV per atom in nine of ten, but about one magnetic run in fifty ended in another state."}, "notes": ["The values with spin–orbit coupling rest on a further run, with no atom moved. All the others leave it out. In our tests on six compounds, our DFT code and VASP differed by 0.01 eV per atom on average in the coupling's effect on the formation energy.", "The hull is built from a list of measured and predicted phases of these elements, in the same method. Most of those were relaxed by a learned potential and then loosely by DFT, which in a few left the potential's cell as it was.", "In our tests the cohesive energies of 22 transition metals missed by 0.4 eV per atom on average, and a compound carries its elements' errors in proportion.", "The states at the Fermi level are averaged over about 0.1 eV.", "A label such as Pt1 counts that element's sites, in the structure's order.", "The formation energy is relative to hcp Sc (ferromagnetic in r²SCAN, unlike the real metal; the moments lower that metal by about 40 meV per Sc atom), hcp Hf and fcc Pt.", "Our list of phases has no other structure of this formula, so none was compared."], "structure": {"origin_choice": 2, "cell": {"a": 4.57, "b": 14.068, "c": 3.465}, "sites": [["Sc", "2a", 0.25, 0.25, 0.0434], ["Hf", "4e", 0.25, 0.586, 0.9941], ["Pt", "2b", 0.25, 0.75, 0.3892], ["Pt", "4e", 0.25, 0.0731, 0.4325]], "relaxed_in": "r²SCAN", "before_relaxation": {"source": "a calculated one from the Alexandria database", "space_group": "Pmmn", "origin_choice": 2, "cell": {"a": 4.59, "b": 13.982, "c": 3.504}, "sites": [["Sc", "2a", 0.25, 0.25, 0.0272], ["Hf", "4e", 0.25, 0.5859, 0.994], ["Pt", "2b", 0.25, 0.75, 0.4029], ["Pt", "4e", 0.25, 0.0747, 0.4295]]}}, "values": {"formation_energy_eV_per_atom": -1.144, "energy_above_hull_meV_per_atom": 110, "cohesive_energy_eV_per_atom": 6.78, "band_gap_eV": 0.0, "states_at_fermi_level_per_eV_per_atom": 0.52, "unenhanced_sommerfeld_coefficient_mJ_per_K2_per_mol_of_atoms": 1.22, "density_g_per_cm3": 14.72, "volume_Å3_per_atom": 18.57, "magnetic_order": "none", "formation_energy_with_spin_orbit_eV_per_atom": -1.129, "band_gap_with_spin_orbit_eV": 0.0, "states_at_fermi_level_with_spin_orbit_per_eV_per_atom": 0.5, "dimensions_of_bonding": 3, "is_polar": false, "nearest_neighbours_Å": {"Hf–Pt": 2.68, "Sc–Pt": 2.73}, "neighbours": {"Sc": "8 Pt at 2.73 to 3.27 Å, 4 Hf at 3.25 Å and 2 Sc at 3.47 Å", "Hf": "8 Pt at 2.68 to 3.12 Å, 2 Sc at 3.25 Å and 4 Hf (2 at 3.33 and 2 at 3.47 Å)", "Pt1": "4 Hf (2 at 2.68 and 2 at 3.12 Å) and 4 Sc (2 at 2.73 and 2 at 3.01 Å)", "Pt2": "6 Hf at 2.70 to 3.03 Å, 2 Sc at 2.83 and 3.27 Å and 2 Pt at 3.11 Å"}, "lowest_mixture_of_other_formulas": [{"formula": "HfPt", "space_group": "Cmcm", "share_of_atoms": 0.667, "formation_energy_eV_per_atom": -1.221, "structure_is_from": "the Materials Project"}, {"formula": "ScPt", "space_group": "Cmcm", "share_of_atoms": 0.333, "formation_energy_eV_per_atom": -1.32, "structure_is_from": "OQMD"}], "energy_above_that_mixture_meV_per_atom": 110}, "notes_on_the_results": {"notes": ["DFT reaches this structure both by itself and after a learned potential has taken the relaxation's first steps. No distortion of lower symmetry was looked for, except any that an order of spins or orbitals brings, so the crystal may be unstable against one.", "The ScPt in the mixture lies 15 meV per atom below a measured form, which is in space group Pm-3m (COD 1523662).", "No lower state came from starting with parallel spins."]}, "run_times": {"relaxation_and_ground_state": ["The learned potential PET-MAD, first guess at the structure, which DFT may not use (12 atoms): 22 s on 4 vCPUs (AMD EPYC).", "Our DFT code, r²SCAN single point, 5 runs (12 atoms): from 8 s (144 k-points, light settings) to 16 s (144 k-points, spin-polarised, light settings) on 4 vCPUs (AMD EPYC), summing to 59 s.", "Our DFT code, r²SCAN single point (12 atoms, 432 k-points): 7 s on 16 vCPUs (AMD EPYC).", "Our DFT code, r²SCAN relaxation, 2 runs (12 atoms): 16 s (432 k-points, 7 steps) and 17 s (168 k-points, 9 steps) on 16 vCPUs (AMD EPYC).", "Our DFT code, r²SCAN relaxation (12 atoms, 60 k-points, 7 steps): 14 s on 4 vCPUs (AMD EPYC).", "Our DFT code, r²SCAN single point with band energies (12 atoms, 192 k-points, bands at 210 k-points): 21 s on 16 vCPUs (Intel Xeon).", "Our DFT code, r²SCAN single point with density of states (12 atoms, 98 k-points, 784-point k-mesh for the density of states): 20 s on 16 vCPUs (Intel Xeon).", "Our DFT code, r²SCAN+SOC single point with density of states (12 atoms, 98 k-points, 784-point k-mesh for the density of states): 67 s on 16 vCPUs (Intel Xeon).", "Together these used 46 vCPU-minutes."]}}